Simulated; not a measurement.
{"material": "amorphous HfAl₂O₅", "defect": "holes trapped by the film itself, singly and as a closed-shell pair", "method": "These results are calculated by density functional theory, in the hybrid HSE06 unless a key names another functional. The film is modelled by 6 periodic cells, with no surface, which were chosen from 8 for a low energy and a wide gap. First the learned potential PET-MAD-S 1.6 quenched them from the melt at about 70 K/ps, with springs to keep hot anions from pairing. r²SCAN then aged each by keeping whichever of over 100 local disturbances lowered it, and r²SCAN+rVV10 relaxed it to zero stress. Plain r²SCAN then relaxed its atoms once more. Each site is one cell, with the deepest trap that was found in it at each charge. A pair can lie elsewhere than a single carrier, or switch several bonds, so U needn't be one trap's. Our plane-wave PAW DFT code relaxed each charge at fixed volume and spin, first in r²SCAN (500 eV) from distorted starts and from the neighbouring charges' structures, and then in HSE06 (450 eV) from the best of those, at the k-point (¼, ¼, ¼), with Γ too for the band edges. Spin–orbit coupling and zero-point motion are left out. Charged cells have Kumagai and Oba's correction, and vertical levels that of Gake et al., both in our own code, with the film's dielectric constants from perturbation theory in r²SCAN, at Γ in one to three of its cells.", "known_error": "In our tests, mostly on vacancies, H and main-group guests in oxides and nitrides, a site's thermodynamic level in HSE06 moved by 0.05 eV in VASP at the same structures (root mean square), by 0.2 in a cell four times as large, and by 0.2 with 60% more starts, which moved a mean of six sites by 0.1. Most hardly moved, and a few by 1 eV or more. Those starts moved HSE06's vertical levels by 0.4 eV, and formation energies in both HSE06 and r²SCAN by 0.2, apart from two sites in Si₃N₄. Where we compared them, HSE06's gaps of such cells lay from about 1.5 eV under measured ones (SiO₂ and AlN) to about 1 over (Nb₂O₅), so whether a level near an edge is in a real film's gap isn't settled.", "check_against_measurements": "In HSE06, eleven vertical levels in amorphous oxides were 0.9 eV from measured absorption, photoemission and detrapping energies (root mean square), which misses our bar of 0.6, though an absorption also has the attraction that these leave out. The error in a change was 1.2 eV, against 2.1 for predicting none. HSE06's thermodynamic levels in two silicate glasses failed against redox potentials in melts: under 80% of pairs were in order, and changes were worse than predicting none. A melt compensates each charge and these cells don't, and the errors follow the defect's charge, by about 1 eV for each unit.", "definitions": "A level is the Fermi level at which two relaxed charges are equal in energy, whatever barrier lies between them. A vertical level keeps the atoms of its first charge, and has no attraction between electron and hole. Each method's edges are its own highest filled and lowest empty levels of the same cell with nothing added. They can be tail states, and they and the film's own traps can lie on the miscoordinated atoms that a fast quench leaves. U is the level at which a charge gains an electron less that at which it loses one. A carrier counts as spread if under about half of it lies in a sphere of 15 atoms' volume. So small a cell can't hold a shallow, hydrogen-like state. A state with no unpaired electron is spin-restricted. Each method has its own state of each charge, which is the lowest that it found, except that one with a spread carrier has to be 0.7 eV lower to count. Charges that weren't tried can be lower, as the film itself can trap further carriers. A bond is any contact within 0.45 Å of the covalent radii's sum that no third atom bridges at over 80°. An atom's spin or share is that in its Voronoi cell.", "charges_tried": ["+2", "+1", "0"], "site": "3 of 6", "the_host_cells_atoms_by_number_of_bonds_in_r2scan": {"Al": {"4": 9, "5": 15, "6": 4}, "Hf": {"6": 4, "7": 8, "8": 2}, "O": {"2": 1, "3": 47, "4": 22}}, "structure_before_relaxing_made_from_the_r2scan_host": {"lattice_angstrom": [[10.481, 0.263, -0.038], [0.264, 10.59, -0.136], [-0.039, -0.135, 10.837]], "positions_angstrom": {"Al1": [2.54, 3.18, 4.39], "Al2": [7.61, 3.88, 3.61], "Al3": [4.09, 4.8, 6.17], "Al4": [2.14, 8.14, 10.09], "Al5": [4.67, 5.15, 3.28], "Al6": [9.76, 1.92, 10.57], "Al7": [1.59, 0.49, 8.94], "Al8": [3.72, 10.26, 3.5], "Al9": [9.7, 6.68, 6.04], "Al10": [6.31, 9.16, 2.06], "Al11": [3.95, 3.42, 10.56], "Al12": [9.69, 4.06, 1.84], "Al13": [10.24, 7.91, 8.89], "Al14": [7.59, 6.3, 1.47], "Al15": [4.96, 1.39, 8.42], "Al16": [0.6, 8.87, 3.81], "Al17": [2.54, 2.82, 7.79], "Al18": [7.03, 5.8, 5.54], "Al19": [2.71, 5.88, 8.88], "Al20": [3.35, 7.82, 2.44], "Al21": [9.65, 8.5, 0.91], "Al22": [8.26, 8.24, 3.76], "Al23": [1.1, 8.61, 6.72], "Al24": [0.82, 0.79, 4.53], "Al25": [1.73, 5.48, 1.15], "Al26": [1.81, 6.0, 4.28], "Al27": [3.59, 10.35, 6.35], "Al28": [10.05, 3.88, 5.13], "Hf29": [7.59, 8.49, 7.12], "Hf30": [4.67, 6.72, 10.85], "Hf31": [1.92, 1.95, 1.38], "Hf32": [9.55, 1.03, 7.12], "Hf33": [7.17, 3.52, 10.49], "Hf34": [4.58, 7.74, 7.24], "Hf35": [7.5, 0.05, 9.79], "Hf36": [8.48, 0.85, 2.29], "Hf37": [7.74, 6.49, 9.3], "Hf38": [5.11, 1.92, 2.23], "Hf39": [4.42, 10.18, 0.06], "Hf40": [10.28, 4.29, 8.42], "Hf41": [7.05, 3.12, 7.06], "Hf42": [6.4, 0.3, 5.38], "O43": [5.92, 7.19, 5.9], "O44": [7.96, 4.56, 1.71], "O45": [9.86, 8.2, 7.03], "O46": [2.31, 8.97, 3.36], "O47": [3.54, 5.99, 7.27], "O48": [9.78, 6.16, 9.02], "O49": [5.51, 3.45, 0.78], "O50": [1.46, 7.47, 8.39], "O51": [1.8, 4.37, 8.51], "O52": [10.19, 2.38, 1.48], "O53": [0.83, 7.2, 5.14], "O54": [5.82, 8.59, 0.39], "O55": [3.98, 3.45, 3.28], "O56": [5.61, 10.54, 9.31], "O57": [8.08, 6.46, 7.06], "O58": [5.83, 0.27, 1.38], "O59": [9.23, 0.88, 9.25], "O60": [10.29, 5.06, 6.48], "O61": [0.83, 10.07, 7.77], "O62": [8.57, 6.69, 4.64], "O63": [2.51, 3.87, 0.84], "O64": [0.13, 5.12, 1.5], "O65": [9.0, 2.91, 7.6], "O66": [8.76, 10.03, 0.68], "O67": [7.3, 4.57, 8.74], "O68": [1.02, 1.2, 10.51], "O69": [7.99, 1.82, 0.42], "O70": [9.35, 3.62, 10.21], "O71": [10.23, 0.31, 3.19], "O72": [5.78, 4.56, 6.37], "O73": [2.15, 6.3, 10.61], "O74": [7.14, 7.6, 2.54], "O75": [0.38, 8.28, 10.57], "O76": [5.58, 1.7, 6.75], "O77": [7.02, 2.29, 3.01], "O78": [7.91, 10.47, 7.52], "O79": [7.94, 1.5, 5.73], "O80": [4.77, 8.89, 3.0], "O81": [2.9, 8.75, 6.54], "O82": [3.98, 2.82, 8.86], "O83": [4.47, 6.33, 1.99], "O84": [0.94, 2.09, 8.15], "O85": [2.09, 6.49, 2.61], "O86": [7.81, 9.14, 5.25], "O87": [3.59, 5.64, 4.64], "O88": [0.47, 9.8, 5.34], "O89": [3.74, 1.65, 11.16], "O90": [6.23, 7.64, 8.49], "O91": [0.09, 1.95, 5.62], "O92": [8.02, 4.15, 5.43], "O93": [2.73, 9.84, 9.73], "O94": [4.16, 5.06, 9.86], "O95": [9.83, 8.37, 2.75], "O96": [8.5, 8.55, 9.11], "O97": [3.12, 0.86, 7.83], "O98": [5.28, 9.72, 6.41], "O99": [4.96, 0.77, 4.01], "O100": [6.61, 2.11, 9.07], "O101": [3.21, 0.46, 2.07], "O102": [6.57, 5.88, 0.04], "O103": [3.09, 3.32, 6.12], "O104": [1.64, 2.03, 3.42], "O105": [3.3, 8.44, 0.77], "O106": [1.22, 4.37, 4.44], "O107": [2.6, 0.41, 5.05], "O108": [7.59, 10.04, 3.11], "O109": [8.67, 7.14, 0.4], "O110": [3.78, 7.56, 9.22], "O111": [6.33, 5.11, 3.8], "O112": [9.38, 3.67, 3.52]}}, "gap_in_hse06_ev": 5.73, "gap_in_r2scan_ev": 4.53, "levels": [{"charges": "+2/+1", "above_valence_edge_in_hse06_ev": 0.78, "below_conduction_edge_in_hse06_ev": 4.95, "above_valence_edge_in_r2scan_ev": -0.32}, {"charges": "+1/0", "above_valence_edge_in_hse06_ev": 0.82, "below_conduction_edge_in_hse06_ev": 4.92, "above_valence_edge_in_r2scan_ev": 0.11}, {"charges": "+2/0", "above_valence_edge_in_hse06_ev": 0.8, "below_conduction_edge_in_hse06_ev": 4.93, "above_valence_edge_in_r2scan_ev": -0.1}], "vertical_levels": [{"from_charge": "+2", "to_charge": "+1", "above_valence_edge_in_hse06_ev": 5.54, "below_conduction_edge_in_hse06_ev": 0.19}, {"from_charge": "+1", "to_charge": "0", "above_valence_edge_in_hse06_ev": 2.72, "below_conduction_edge_in_hse06_ev": 3.01}], "u_by_charge_in_hse06_ev": {"+1": 0.04}, "states_in_hse06": [{"charge": "+2", "unpaired_electrons": 0, "carriers": "bound", "lowest_of_the_charges_tried_at_fermi_levels": "below 0.78 eV", "correction_included_in_hse06_ev": 0.59, "new_bonds_between_anions": ["O73–O94 at 1.46 Å"], "trapped_pairs": [{"what": "two holes, in a new bond", "mainly_on": [{"atom": "O73", "bonds": "O at 1.46, Al at 1.84, Al at 2.06 Å"}, {"atom": "O94", "bonds": "O at 1.46, Al at 1.92, Al at 2.08, Hf at 2.21 Å"}]}], "unpaired_electrons_tried_in_either_method": [0], "starts": {"HSE06": 2, "r²SCAN": 10}, "largest_force_ev_per_angstrom": 0.027, "relaxed_positions_of_atoms_that_moved_over_0.15_angstrom": {"Al11": [3.78, 3.21, 10.65], "Al16": [0.58, 9.02, 3.61], "Al19": [2.59, 5.99, 8.64], "Al23": [1.07, 8.65, 6.55], "Al25": [1.76, 5.28, 1.38], "Hf30": [4.74, 6.85, 10.87], "Hf31": [1.77, 1.77, 1.41], "Hf38": [5.22, 1.94, 2.43], "O49": [5.38, 3.29, 0.73], "O53": [0.9, 7.13, 5.29], "O63": [2.46, 3.67, 1.06], "O64": [0.11, 5.16, 1.34], "O68": [0.84, 0.93, 10.58], "O71": [10.34, 0.36, 3.07], "O73": [2.49, 5.84, 10.69], "O75": [0.45, 8.08, 10.61], "O82": [4.07, 3.01, 8.88], "O84": [1.0, 2.15, 8.3], "O89": [3.38, 1.49, 10.87], "O94": [3.63, 5.07, 10.19], "O112": [9.44, 3.85, 3.46]}}, {"charge": "+1", "unpaired_electrons": 1, "carriers": "bound", "lowest_of_the_charges_tried_at_fermi_levels": "above 0.78 eV and below 0.82 eV", "correction_included_in_hse06_ev": 0.14, "atoms_with_most_spin": [{"atom": "O94", "spin": 0.6, "bonds": "Al at 1.85, Al at 1.98, Hf at 2.11 Å"}, {"atom": "O73", "spin": 0.35, "bonds": "Al at 1.78, Al at 1.91, Al at 2.07, Hf at 2.50 Å"}], "other_minima": [{"uncorrected_energy_over_this_in_hse06_ev": 0.2, "unpaired_electrons": 1}, {"uncorrected_energy_over_this_in_hse06_ev": 0.58, "unpaired_electrons": 1}], "unpaired_electrons_tried_in_either_method": [1], "starts": {"HSE06": 6, "r²SCAN": 8}, "largest_force_ev_per_angstrom": 0.037, "relaxed_positions_of_atoms_that_moved_over_0.15_angstrom": {"Al16": [0.57, 8.99, 3.67], "Al19": [2.62, 5.94, 8.77], "O73": [2.28, 6.18, 10.63], "O94": [3.94, 5.06, 9.95]}}, {"charge": "0", "unpaired_electrons": 0, "lowest_of_the_charges_tried_at_fermi_levels": "above 0.82 eV", "unpaired_electrons_tried_in_either_method": [0], "starts": {"HSE06": 2, "r²SCAN": 3}, "largest_force_ev_per_angstrom": 0.014}]}